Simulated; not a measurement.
{"formula": "LaNi5Sn", "space_group": "P6_3/mmc", "property": "altermagnetism and spin splitting", "method": {"name": "r²SCAN", "program": "dft", "known_error": "Its classing of a given order agreed with a second analysis for all 137 antiferromagnets in our tests, so it is as sure as the calculated order and structure."}, "notes": ["The values leave out spin–orbit coupling.", "The remaining notes are on the crystal's structure and ground state.", "r²SCAN can give a metal moments that are too large, or that the real one lacks, and can choose the wrong order."], "caution": "The crystal's structure or ground state is in some doubt; see the notes after the results.", "values": {"is_altermagnet": false, "largest_spin_moment_within_a_sphere_μB": 0.51}, "structure": {"cell": {"a": 4.919, "c": 19.723}, "sites": [["La", "2a", 0, 0, 0], ["La", "2c", "1/3", "2/3", 0.25], ["Ni", "2b", 0, 0, 0.25], ["Ni", "2d", "1/3", "2/3", 0.75], ["Ni", "4f", "1/3", "2/3", 0.5451], ["Ni", "12k", 0.1665, 0.333, 0.6472], ["Sn", "4f", "1/3", "2/3", 0.0875]], "relaxed_in": "r²SCAN", "starting_structure": "a calculated one from the Materials Project"}, "ground_state": {"method": "r²SCAN", "program": "dft", "energy_above_hull_meV_per_atom": 23, "magnetic_order": "antiferromagnetic", "kind_of_order_is_decided_in_this_method": false}, "notes_on_the_results": {"notes": ["In the calculated order, spins are parallel out to 5.88 Å, and opposed in all of the Ni4–Ni4 pairs at 5.98 Å and in none at 6.38 Å. That leaves out the Ni atoms with smaller moments. An element's sites are numbered as they come in the structure. The real crystal's pattern can be another.", "It isn't an altermagnet, since an inversion takes one spin's atoms to the other's, which makes the two spins' bands the same at every k-point. None of the orders that were searched is one.", "The remaining notes are on the crystal's structure and ground state.", "The magnetic order is undecided, since the lowest states are too close to rank with confidence."]}}